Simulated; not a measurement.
{"formula": "Lu2MgS4", "space_group": "Fd-3m", "property": "orbital make-up of the electronic states", "method": {"name": "r²SCAN, with Löwdin's projections of the states", "program": "our DFT code", "known_error": "In our tests on 61 crystals, our DFT code and VASP agreed within 0.05 eV on a centre and 1 point on a share nine times in ten, but another choice of orbitals often changes a share by 10 to 60% of itself, and typically moves a centre by 0.1 eV, or by 0.3 for an early metal's d and 0.7 for a metal's p."}, "notes": ["Our DFT code projects the states on free atoms' orbitals, made orthogonal by Löwdin's method, and our own script averages over energy, so counts and shares are approximate.", "A shell's centre is the mean energy of the middle 80% of its filled states, over all its element's atoms, and its marks are the means around their 10% and 90% points. Its count includes its share of the bonds, so a formally empty shell has one too.", "Energies are from the valence-band top, and states are counted down to −12 eV, or −17 for Lu 5d and S 3p. A shell may have gaps between its marks, so its centre is a mean and needn't be a level. Weight in a distant band can pull a mark far out, and the centre too.", "The shares of the highest filled and the lowest empty state are means over any states that are degenerate with them. Those within 0.3 eV can differ, since a flatter band nearby can outweigh that state.", "The rest of the states lies in shells that aren't named, such as most elements' outer s, or in no orbital, as between the atoms. Most metals' empty p shells aren't projected on, so their neighbours' counts and shares take in part of that weight.", "The d shell of Lu is wide enough to take in part of the neighbours' states, so its weight in the filled states can be too high.", "r²SCAN puts Lu's filled 4f levels too high, so their centre is too shallow, and their share of the highest filled states can be too high.", "These states are calculated without spin–orbit coupling, which would split Lu 4f.", "The remaining notes are on the crystal's structure and ground state.", "The gap in r²SCAN is typically 20 to 30% too narrow, by our tests."], "caution": "The crystal's structure or ground state is in some doubt; see the notes after the results.", "values": {"filled_shells": {"Lu 5d": {"electrons_per_atom": 1.8, "centre_eV": null, "lower_mark_eV": null, "upper_mark_eV": -1.2}, "Lu 4f": {"electrons_per_atom": 14.0, "centre_eV": -3.56, "lower_mark_eV": -3.6, "upper_mark_eV": -3.5}, "S 3p": {"electrons_per_atom": 4.9, "centre_eV": -1.87, "lower_mark_eV": -3.4, "upper_mark_eV": -0.6}}, "shares_within_0.3_eV_of_the_valence_band_top_percent": {"S 3p": 93, "Lu 5d": 3, "Lu 4f": 3, "the rest": 2}, "shares_within_0.3_eV_of_the_conduction_band_bottom_percent": {"Lu 5d": 62, "S 3p": 7, "the rest": 31}, "shares_of_the_highest_filled_state_percent": {"S 3p": 96, "Lu 4f": 3, "the rest": 1}, "shares_of_the_lowest_empty_state_percent": {"Lu 5d": 61, "S 3p": 4, "the rest": 35}}, "structure": {"origin_choice": 2, "cell": {"a": 10.95}, "sites": [["Lu", "16c", 0, 0, 0], ["Mg", "8b", 0.375, 0.375, 0.375], ["S", "32e", 0.2443, 0.2443, 0.2443]], "relaxed_in": "r²SCAN", "starting_structure": "a measured one from the Crystallography Open Database"}, "ground_state": {"method": "r²SCAN", "program": "our DFT code", "energy_above_hull_meV_per_atom": 0, "magnetic_order": "none"}, "notes_on_the_results": {"notes": ["Part of Lu 5d lies far down, among the s bands, which pull its lower mark down to −11.6 eV, and can pull its centre too, which comes out at −3.65 eV, so neither is given as a value.", "The remaining notes are on the crystal's structure and ground state.", "Learned potentials relaxed some other structures of this formula and put them higher, and DFT didn't calculate them, so one may still be lower."]}, "run_times": {"this_property": ["Our DFT code, r²SCAN single point with density of states (14 atoms, 4×4×4 k-mesh, 9×9×9 k-mesh for the density of states): 14 s on 16 vCPUs (AMD EPYC)."]}}